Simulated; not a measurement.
{"formula": "Li2ZnGe", "space_group": "F-43m", "property": "relaxed structure and ground state", "method": {"name": "AM05", "program": "VASP 6.6.1", "in_general": "The crystal is relaxed with density functional theory in VASP, a plane-wave PAW code, using AM05, a GGA functional, with spin. DFT starts from a learned potential's guess (PET-MAD or PET-OMat) where that lies near the starting structure, and from the starting structure too where the guess goes far. A few collinear magnetic orders are tried wherever a moment survives, and the relaxation keeps the starting symmetry unless such an order lowers it. All this is at 0 K, for perfectly ordered crystals, without zero-point energy, spin–orbit coupling, a Hubbard U or long-range dispersion forces. VASP gives the energies, forces and stresses, and our own optimiser moves the atoms and the cell, with the stress corrected for the finite cutoff."}, "values": {"volume_Å3_per_atom": 14.04, "density_g_per_cm3": 4.49, "formation_energy_eV_per_atom": -0.314, "band_gap_eV": 0.0, "magnetic_order": "none"}, "structure": {"cell": {"a": 6.079}, "sites": [["Li", "4a", 0, 0, 0], ["Li", "4c", 0.25, 0.25, 0.25], ["Zn", "4b", 0.5, 0.5, 0.5], ["Ge", "4d", 0.75, 0.75, 0.75]], "relaxed_in": "AM05", "starting_structure": "a measured one from the Crystallography Open Database", "before_relaxation": {"space_group": "F-43m", "cell": {"a": 6.114}, "sites": [["Li", "4a", 0, 0, 0], ["Li", "4c", 0.25, 0.25, 0.25], ["Zn", "4b", 0.5, 0.5, 0.5], ["Ge", "4d", 0.75, 0.75, 0.75]]}}, "measured": ["Measured at an unlisted temperature: a = 6.114 Å (Solid State Sciences 8, 208, 2006; COD 1528672). The relaxed volume is 1.7% smaller."], "notes_on_the_results": {"notes": ["Relaxed Li₂ZnGe: space group F-43m, 4 atoms in the primitive cell, 14.04 Å³ per atom, 4.49 g/cm³", "Neighbours: Li1 has 4 Li at 2.63 Å, 4 Ge at 2.63 Å and 6 Zn at 3.04 Å. Li2 has 4 Li at 2.63 Å, 4 Zn at 2.63 Å and 6 Ge at 3.04 Å. Zn has 10 Li (4 at 2.63 and 6 at 3.04 Å) and 4 Ge at 2.63 Å. Ge has 10 Li (4 at 2.63 and 6 at 3.04 Å) and 4 Zn at 2.63 Å.", "Formation energy: −0.314 eV per atom, from bcc Li (space group Im-3m), hcp Zn (space group P6_3/mmc) and Ge (space group Fd-3m).", "Magnetism: no moments survive from a start with parallel spins.", "Band gap (AM05): none, or under 0.05 eV, as the valence and conduction bands touch or nearly do. The density of states at the Fermi level, averaged over about 0.1 eV, is 0.02 per eV per atom."]}, "run_times": {"this_calculation": ["VASP, AM05 single point (4 atoms, 5×5×5 k-mesh, spin-polarised, light settings): 10 s on 16 vCPUs (AMD EPYC).", "The learned potential PET-OMat, finite-difference Hessian to precondition DFT's relaxation, 3 runs (4 atoms): 9 s each on 4 vCPUs, summing to 27 s.", "VASP, AM05 relaxation, 3 runs (4 atoms): from 27 s (6×6×6 k-mesh, 5 steps) to 38 s (2,000 k-points, 3 steps) on 16 vCPUs, summing to 97 s.", "VASP, AM05 single point with band energies (4 atoms, 9×9×9 k-mesh, bands at 318 k-points): 36 s on 16 vCPUs (AMD EPYC).", "Together these used 40 vCPU-minutes."]}}